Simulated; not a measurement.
{"title": "Diffusion of C through CuAl₂, as an interstitial", "series": ["C in intermetallic compounds, between the sites", "Light impurities in CuAl₂, between the sites"], "method": "Plane-wave PAW DFT in VASP 6.6.1, in a neutral periodic cell of the ideal crystal, of fixed size, with no spin–orbit coupling. The supercells have no spin, though PBEsol tested the guest's main structures for a moment. The learned potentials PET-MAD-S 1.6 and PET-OMat-S 1.0 proposed structures and shaped the optimiser's steps, and give none of the values. r²SCAN relaxed them with quicker settings: a coarse 2×2×2 k-mesh, a smearing of 0.2 eV, a cutoff of 400 eV, and softer PAW datasets, some with fewer semicore shells. Those also gave the guest's force constants, by central differences with the host held still. Its final energies are single points at 500 eV, with the recommended or harder datasets, on a 5×5×5 mesh in the coarse mesh's density (Harris's energy), extrapolated from a smearing of 0.1 eV to none. For those each structure was given any symmetry that it had within 0.1 Å, and stretched to those datasets' lattice, which was relaxed at 800 eV. r²SCAN+rVV10, PBEsol and RPBE gave single points at those structures on the coarse mesh, stretched to each one's own lattice (for r²SCAN+rVV10 only to first order, by the pressure), and take r²SCAN's correction for the mesh and its force constants. Each relaxed its own gases and elements.", "search": "Between them the potentials found 17 forms and tried 85 paths. r²SCAN's runs on those that could matter numbered 18 for single points, 1 for relaxations and 6 for searches for saddles. Each new saddle that converged was followed down to its ends. Twenty random cases were searched again, harder and from another seed but with the same potentials. They gave no path that was over 0.02 eV (1%) lower. The guest may push out a host atom that stays near, but the crystal has no other defect. In a real film, grain boundaries are often much faster than the lattice.", "definitions": "A migration barrier is the highest saddle of the lowest path found on which the guest can travel without end in those directions, over its lowest form. Directions are on the conventional cell's three axes. The diffusivity is a lone interstitial's, from harmonic transition-state theory for each hop found, summed over the crystal's network of them. It counts only the guest's own vibrations, and leaves out the host's, tunnelling, recrossing, expansion, melting and changes of phase. The theory fails where a barrier is under a few kT, and an error of 0.1 eV is 0.75 decades at 400 °C. The activation energy and D₀ are those of the tangent to ln D against 1/kT. The permeability is the interstitials' steady flux times a film's thickness, with 1 bar of each named gas on one side and no guest on the other. It assumes a dilute solution, surfaces in equilibrium with the gases, and that no compound of the guest forms, so under a reactive gas it's only a coefficient, to be scaled down to the guest's real activity. A relaxation volume is the defect's swelling of the crystal at a fixed shape: the rise in the cell's pressure times its volume, over the bulk modulus for an even scaling of the perfect crystal. A free crystal's can differ much where the crystal is anisotropic or its atoms shift under pressure, and a small one even in sign. The strain energy is roughly what the even swelling would release, and hasn't been taken off.", "known_errors": "The main method was set against measurements of B, C, N or O in compounds: 1 of its activation energies was off by 8% (0.17 eV too high). That had too few cases for a verdict. Any other quantity here is unchecked. In tests, a still finer mesh moved barriers by up to 0.04 eV (3%) in eight cases, harder datasets at 600 eV by up to 0.01 eV (1%) in six, and a self-consistent density by as much in five. The fine mesh's own correction can be 0.2 eV (about 10%), so the path that the coarse one chose may not be quite the lowest. The cell's size wasn't tested. Relaxation volumes come from the coarse mesh, and were up to 12% off for five interstitials, and probably about 20% for copper's vacancy, though one doubtful test gave 50%. A hop that seemed to lie well under the highest had only one single point, which can miss its top.", "host": {"name": "CuAl₂", "structure": "the θ phase", "space_group": "I4/mcm (140)", "r²SCAN lattice constants, Å": [5.994, 5.994, 4.793], "r²SCAN bulk modulus, under a uniform stretch with no relaxation, GPa": 113, "supercell": "96 sites, about 12 Å or more from their images", "formation energy, eV per atom": {"r²SCAN": -0.16, "r²SCAN+rVV10": -0.15, "PBEsol": -0.17, "RPBE": -0.15}, "r²SCAN mean Bader charges, e": {"Cu": -2.06, "Al": 1.03}}, "traps": "In r²SCAN, the Al vacancy binds this guest by 0.25 eV. In r²SCAN, the Cu vacancy binds this guest by 0.41 eV. Such traps lower the effective diffusivity, but not the steady permeation by interstitials.", "values": {"migration barrier along [0 0 1], eV": {"static": {"r²SCAN": 0.87, "r²SCAN+rVV10": 0.86, "PBEsol": 0.73, "RPBE": 0.78}, "with zero-point energies": {"r²SCAN": 0.84, "r²SCAN+rVV10": 0.83, "PBEsol": 0.69, "RPBE": 0.75}}, "migration barrier in all three dimensions, eV": {"static": {"r²SCAN": 2.15, "r²SCAN+rVV10": 2.14, "PBEsol": 1.88, "RPBE": 1.82}, "with zero-point energies": {"r²SCAN": 2.12, "r²SCAN+rVV10": 2.12, "PBEsol": 1.85, "RPBE": 1.79}}, "agreement": "r²SCAN, r²SCAN+rVV10, PBEsol and RPBE put the lowest static barrier from 0.73 to 0.87 eV, a spread of 16% of r²SCAN's value.", "diffusivity in the fastest direction": {"direction, in r²SCAN at 400 °C": "along [0 0 1]", "log₁₀ D, with D in m²/s": {"100 °C": {"r²SCAN": -17.1, "r²SCAN+rVV10": -17.0, "PBEsol": -15.2, "RPBE": -15.9}, "400 °C": {"r²SCAN": -11.9, "r²SCAN+rVV10": -11.8, "PBEsol": -10.8, "RPBE": -11.3}, "800 °C": {"r²SCAN": -9.5, "r²SCAN+rVV10": -9.5, "PBEsol": -8.8, "RPBE": -9.1}}, "activation energy at 400 °C, eV": {"r²SCAN": 0.87, "r²SCAN+rVV10": 0.85, "PBEsol": 0.72, "RPBE": 0.78}, "log₁₀ D₀ at 400 °C, with D₀ in m²/s": {"r²SCAN": -5.4, "r²SCAN+rVV10": -5.4, "PBEsol": -5.4, "RPBE": -5.4}}, "diffusivity in the slowest direction": {"direction, in r²SCAN at 400 °C": "within the (0 0 1) plane", "log₁₀ D, with D in m²/s": {"100 °C": {"r²SCAN": -34.6, "r²SCAN+rVV10": -34.5, "PBEsol": -30.9, "RPBE": -30.1}, "400 °C": {"r²SCAN": -21.7, "r²SCAN+rVV10": -21.6, "PBEsol": -19.6, "RPBE": -19.2}, "800 °C": {"r²SCAN": -15.7, "r²SCAN+rVV10": -15.6, "PBEsol": -14.4, "RPBE": -14.1}}, "activation energy at 400 °C, eV": {"r²SCAN": 2.15, "r²SCAN+rVV10": 2.14, "PBEsol": 1.87, "RPBE": 1.81}, "log₁₀ D₀ at 400 °C, with D₀ in m²/s": {"r²SCAN": -5.6, "r²SCAN+rVV10": -5.6, "PBEsol": -5.6, "RPBE": -5.6}}, "log₁₀ of the permeability in the fastest direction, in atoms m⁻¹ s⁻¹": {"under CH₄ and H₂": {"100 °C": {"r²SCAN": -11.4, "r²SCAN+rVV10": -10.0, "PBEsol": -12.3, "RPBE": -12.0}, "400 °C": {"r²SCAN": 6.2, "r²SCAN+rVV10": 7.0, "PBEsol": 5.7, "RPBE": 5.9}, "800 °C": {"r²SCAN": 14.6, "r²SCAN+rVV10": 15.1, "PBEsol": 14.3, "RPBE": 14.4}}}}, "the lowest form, in r²SCAN": {"form": "The guest lies 1.81 Å from the nearest site, which is one of Al.", "guest's nearest atoms' distances, Å": {"Al": [1.95, 1.95, 1.95, 1.95]}, "guest's Bader charge, e": -2.65, "guest's Bader volume, Å³": 17.8, "quanta of the guest's vibrations, meV": [61, 61, 87], "relaxation volume, Å³": 7.6, "strain energy of the fixed cell, eV": 0.01, "atoms around the guest (x y z from it, Å)": "Al 1.04 -1.04 1.28; Al -1.04 1.04 1.28; Al -1.04 -1.04 -1.28; Al 1.04 1.04 -1.28; Cu 3.05 0.00 0.00; Cu -3.05 0.00 0.00; Cu 0.00 3.05 0.00; Cu 0.00 -3.05 0.00; Al 2.11 2.11 1.25; Al -2.11 -2.11 1.25; Al 2.11 -2.11 -1.25; Al -2.11 2.11 -1.25"}, "the highest saddle for travel along [0 0 1], in r²SCAN": {"on a hop in which": "the guest moves 1.72 Å", "form": "The guest lies 1.59 Å from the nearest site, which is one of Al.", "guest's nearest atoms' distances, Å": {"Al": [1.95, 1.96, 2.09, 2.34, 2.34], "Cu": [2.27, 2.27]}, "guest's Bader charge, e": -2.7, "guest's Bader volume, Å³": 16.9, "quanta of the guest's vibrations across the path, meV": [54, 86], "relaxation volume, Å³": 7.1, "strain energy of the fixed cell, eV": 0.01, "atoms around the guest (x y z from it, Å)": "Al 0.03 1.95 0.00; Al -0.88 -1.75 0.00; Al 2.05 -0.38 0.00; Cu -1.83 0.63 1.20; Cu -1.83 0.63 -1.20; Al 0.27 -0.35 2.29; Al 0.27 -0.35 -2.29; Cu 1.27 -2.53 1.21; Cu 1.27 -2.53 -1.21"}, "the highest saddle for travel in all three dimensions, in r²SCAN": {"on a hop in which": "the guest moves 2.3 Å", "form": "The guest lies 1.43 Å from the nearest site, which is one of Al.", "guest's nearest atoms' distances, Å": {"Al": [1.9, 1.9], "Cu": [2.07, 2.07]}, "guest's Bader charge, e": -1.93, "guest's Bader volume, Å³": 14.5, "quanta of the guest's vibrations across the path, meV": [50, 102], "relaxation volume, Å³": 9.8, "strain energy of the fixed cell, eV": 0.02, "atoms around the guest (x y z from it, Å)": "Al 0.71 -0.71 1.61; Al -0.71 0.71 -1.61; Cu -1.46 -1.46 0.00; Cu 1.46 1.46 0.00; Al -2.43 0.54 1.22; Al -0.54 2.43 1.22; Al 0.54 -2.43 -1.22; Al 2.43 -0.54 -1.22; Cu 1.52 1.51 2.45; Cu -1.51 -1.52 2.45; Cu -1.52 -1.51 -2.45; Cu 1.51 1.52 -2.45"}, "path": {"about": "These hops can be repeated without end, with any steps between forms that differ by under 0.35 Å, which are taken to have no barrier and aren't listed. Energies here are r²SCAN's with the quicker settings, which can be 0.1 eV or more off, over form A, which is the lowest. A form with no energy wasn't fully relaxed in DFT, and its shape may be a learned potential's.", "forms": {"A": {"energy, eV": 0.0, "form": "The guest lies 1.81 Å from the nearest site, which is one of Al.", "guest's nearest atoms' distances, Å": {"Al": [1.95, 1.95, 1.95, 1.95]}}, "B": {"energy, eV": null, "form": "The guest lies 1.57 Å from the nearest site, which is one of Al.", "guest's nearest atoms' distances, Å": {"Al": [1.94, 2.01, 2.01, 2.07], "Cu": [2.36, 2.38]}}}, "hops": [{"from": "A", "to": "B", "top, eV": null, "note": "No saddle was shown to join these forms. The path is a learned potential's or a straight one, which DFT checked only by single points."}, {"from": "B", "to": "B", "in which": "the guest moves 1.72 Å", "top, eV": 0.82}, {"from": "B", "to": "A", "top, eV": null, "note": "No saddle was shown to join these forms. The path is a learned potential's or a straight one, which DFT checked only by single points."}]}, "run_times": ["a perfect crystal, relaxed in r²SCAN in VASP, 5 runs (1 to 6 atoms): 50 to 1,471 s each on 32 vCPUs (AMD EPYC, Intel Xeon).", "a perfect crystal, relaxed in PBEsol in VASP, 4 runs (1 to 6 atoms): 27 to 657 s each on 32 vCPUs (AMD EPYC).", "a perfect crystal, relaxed in RPBE in VASP, 4 runs (1 to 6 atoms): 27 to 984 s each on 32 vCPUs (AMD EPYC, Intel Xeon).", "a perfect crystal, relaxed in r²SCAN+rVV10 in VASP, 4 runs (1 to 6 atoms): 52 to 1,586 s each on 32 vCPUs (AMD EPYC, Intel Xeon).", "a reference gas, relaxed in r²SCAN in VASP, with its vibrations, 2 runs (2 to 5 atoms): 197 to 443 s each on 16 vCPUs (AMD EPYC).", "a reference gas, relaxed in PBEsol in VASP, with its vibrations, 2 runs (2 to 5 atoms): 195 to 223 s each on 16 vCPUs (AMD EPYC).", "a reference gas, relaxed in RPBE in VASP, with its vibrations, 2 runs (2 to 5 atoms): 90 to 269 s each on 16 vCPUs (AMD EPYC, Intel Xeon).", "a reference gas, relaxed in r²SCAN+rVV10 in VASP, with its vibrations, 2 runs (2 to 5 atoms): 550 to 2,214 s each on 16 vCPUs (AMD EPYC).", "single points in r²SCAN and r²SCAN+rVV10 in VASP, with Bader charges by critic2, and r²SCAN's levels on the fine mesh, 4 runs (96 to 97 atoms): 1,627 to 4,363 s each on 32 vCPUs (AMD EPYC, Intel Xeon).", "a PBEsol single point in VASP, on the coarse mesh, 4 runs (96 to 97 atoms): 329 to 750 s each on 16 vCPUs (AMD EPYC, Intel Xeon).", "a RPBE single point in VASP, on the coarse mesh, 4 runs (96 to 97 atoms): 424 to 550 s each on 16 vCPUs (AMD EPYC).", "a search for forms and paths with the learned potential PET-MAD-S 1.6, which only proposes structures (97 atoms): 885 s on 8 vCPUs (Intel Xeon).", "a search for forms and paths with the learned potential PET-OMat-S 1.0, which only proposes structures (97 atoms): 645 s on 8 vCPUs (Intel Xeon).", "the choice of the next runs, with any further paths from the learned potential PET-MAD-S 1.6, 10 runs: 2 to 35 s each on 4 vCPUs (AMD EPYC).", "a r²SCAN single point in VASP, to screen a proposed structure, 18 runs (97 atoms): 278 to 797 s each on 16 vCPUs (AMD EPYC, Intel Xeon).", "a r²SCAN relaxation in VASP, with the guest's force constants (97 atoms): 2,224 s on 32 vCPUs (Intel Xeon).", "a r²SCAN search for a saddle in VASP, with the guest's force constants and a descent to its ends, 5 runs (97 atoms): 897 to 8,638 s each on 32 vCPUs (AMD EPYC, Intel Xeon).", "a r²SCAN search for a saddle in VASP, from an elastic band, with the guest's force constants and a descent to its ends (97 atoms): 3,502 s on 32 vCPUs (AMD EPYC).", "PBEsol single points in VASP, with and without spin, 2 runs (97 atoms): 843 to 1,080 s each on 16 vCPUs (AMD EPYC)."]}